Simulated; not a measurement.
{"material": "amorphous Lu₂O₃ on GaN", "family": "amorphous insulators on GaN and silicon carbide", "design": {"channel": "GaN", "host": "Lu", "guest": null, "share": 0.3, "nitrogen": 0}, "what": "one periodic stack of amorphous Lu₂O₃ and GaN(0001), with two interfaces", "formula": "Ga120Lu42H18N120O72", "method": "Quenched from the melt with the learned potential PET-MAD, and partly relaxed in r²SCAN with the channel's inner planes held. The barriers use this stack's line-up, HSE06 edges for the channel, and dielectric-dependent PBE0 edges for the vibrating glass. The channel is two mirrored halves, whose backs are capped with hydrogen and face each other across a gap.", "check_against_measurements": {"summary": "Barriers for holes were compared with 18 photoemission values from three groups, mostly of simple oxides on GaN. A change of insulator within one group's values was 0.63 eV off, against 1.03 eV for predicting no change, but among the metal oxides alone it was hardly better than predicting no change. Barriers for electrons failed the same check (1.6 eV off, no better than no change), and oxynitrides, the interface's own dipole and the other properties are unchecked.", "properties": {"barrier for holes": {"bar": "missed, with an error in a change of 0.63 eV, where 0.5 was allowed and predicting no change gives 1.03", "least_change_taken_as_resolved": "0.65 eV"}}, "failed": {"barrier for electrons": "an error in a change of 1.63 eV, against a bar of 0.50 and 1.60 for predicting no change"}}, "known_limit": "Against 12 measured cases on GaN and SiC, ten of this method's conduction edges were within about 0.8 eV, as often high as low. MgO's was about 3 eV too low, and that of an oxide of Al and Ti 1.5 eV too high. So a change in the barrier for electrons between insulators was no better than predicting none.", "caveats": ["By our own rule, a cell is partly crystallised if its cations' strongest Bragg peak is over half a perfect crystal's. Glassy ones have 0.15 to 0.4 of it, and some lie between.", "The hybrid's gaps of these glasses can miss those of real films by about 2 eV either way. Silica's is 9.9 eV against a measured 8.9 (Afanas'ev and Stesmans, 2000), and MgO's barriers on GaN are 2.3 eV for holes and 0.1 for electrons, against a measured 1.2 and 2.8 (Supardan and colleagues, 2019)."], "quench_ps": 14.1, "partly_crystallised": false, "strongest_bragg_peak_of_the_cations": 0.385, "barriers_ev": {"electrons": 1.4, "holes": 0.94}, "r2scan_gap_at_one_k_point_ev": 1.964, "largest_force_left_ev_angstrom": 0.071, "structure_from_learned_potential": {"lattice_angstrom": [[9.567, 5.524, 0.0], [-9.567, 5.524, 0.0], [0.0, 0.0, 45.123]], "sites_fractional": [["Ga", 0.9981, 0.5032, 0.6225], ["Ga", 0.1644, 0.8361, 0.6217], ["Ga", 0.9984, 0.0028, 0.6228], ["Ga", 0.1665, 0.3367, 0.6217], ["Ga", 0.3317, 0.6691, 0.6222], ["Ga", 0.3312, 0.1671, 0.6215], ["Ga", 0.4982, 0.4997, 0.6219], ["Ga", 0.6656, 0.8321, 0.619], ["Ga", 0.5033, 0.998, 0.6213], ["Ga", 0.6599, 0.328, 0.623], ["Ga", 0.8321, 0.6679, 0.6212], ["Ga", 0.8341, 0.17, 0.6206], ["N", 0.1639, 0.6682, 0.6078], ["N", 0.335, 0.0005, 0.6082], ["N", 0.1652, 0.169, 0.6079], ["N", 0.3325, 0.502, 0.6078], ["N", 0.4977, 0.8313, 0.6067], ["N", 0.4978, 0.3335, 0.6077], ["N", 0.6654, 0.6644, 0.6069], ["N", 0.8335, 0.0023, 0.6072], ["N", 0.6663, 0.1675, 0.6071], ["N", 0.8286, 0.4979, 0.6087], ["N", 0.9972, 0.8355, 0.6076], ["N", 0.0009, 0.338, 0.6078], ["Ga", 0.1663, 0.6667, 0.5645], ["Ga", 0.3337, 0.0, 0.5645], ["Ga", 0.1664, 0.1669, 0.5644], ["Ga", 0.3334, 0.5004, 0.5644], ["Ga", 0.4992, 0.8329, 0.5638], ["Ga", 0.5, 0.3335, 0.5644], ["Ga", 0.6665, 0.6658, 0.5638], ["Ga", 0.8341, 0.0006, 0.564], ["Ga", 0.6666, 0.167, 0.5641], ["Ga", 0.8326, 0.4993, 0.5648], ["Ga", 0.9997, 0.8338, 0.5643], ["Ga", 0.0005, 0.3343, 0.5643], ["N", 0.0, 0.5, 0.5501], ["N", 0.1667, 0.8333, 0.5501], ["N", 0.0, 0.0, 0.5501], ["N", 0.1667, 0.3333, 0.5501], ["N", 0.3333, 0.6667, 0.5501], ["N", 0.3333, 0.1667, 0.5501], ["N", 0.5, 0.5, 0.5501], ["N", 0.6667, 0.8333, 0.5501], ["N", 0.5, 0.0, 0.5501], ["N", 0.6667, 0.3333, 0.5501], ["N", 0.8333, 0.6667, 0.5501], ["N", 0.8333, 0.1667, 0.5501], ["Ga", 0.0, 0.5, 0.5067], ["Ga", 0.1667, 0.8333, 0.5067], ["Ga", 0.0, 0.0, 0.5067], ["Ga", 0.1667, 0.3333, 0.5067], ["Ga", 0.3333, 0.6667, 0.5067], ["Ga", 0.3333, 0.1667, 0.5067], ["Ga", 0.5, 0.5, 0.5067], ["Ga", 0.6667, 0.8333, 0.5067], ["Ga", 0.5, 0.0, 0.5067], ["Ga", 0.6667, 0.3333, 0.5067], ["Ga", 0.8333, 0.6667, 0.5067], ["Ga", 0.8333, 0.1667, 0.5067], ["N", 0.1667, 0.6667, 0.4925], ["N", 0.3333, 1.0, 0.4925], ["N", 0.1667, 0.1667, 0.4925], ["N", 0.3333, 0.5, 0.4925], ["N", 0.5, 0.8333, 0.4925], ["N", 0.5, 0.3333, 0.4925], ["N", 0.6667, 0.6667, 0.4925], ["N", 0.8333, 1.0, 0.4925], ["N", 0.6667, 0.1667, 0.4925], ["N", 0.8333, 0.5, 0.4925], ["N", 0.0, 0.8333, 0.4925], ["N", 1.0, 0.3333, 0.4925], ["Ga", 0.1667, 0.6667, 0.4491], ["Ga", 0.3333, 1.0, 0.4491], ["Ga", 0.1667, 0.1667, 0.4491], ["Ga", 0.3333, 0.5, 0.4491], ["Ga", 0.5, 0.8333, 0.4491], ["Ga", 0.5, 0.3333, 0.4491], ["Ga", 0.6667, 0.6667, 0.4491], ["Ga", 0.8333, 1.0, 0.4491], ["Ga", 0.6667, 0.1667, 0.4491], ["Ga", 0.8333, 0.5, 0.4491], ["Ga", 0.0, 0.8333, 0.4491], ["Ga", 1.0, 0.3333, 0.4491], ["N", 0.0, 0.5, 0.4349], ["N", 0.1667, 0.8333, 0.4349], ["N", 0.0, 0.0, 0.4349], ["N", 0.1667, 0.3333, 0.4349], ["N", 0.3333, 0.6667, 0.4349], ["N", 0.3333, 0.1667, 0.4349], ["N", 0.5, 0.5, 0.4349], ["N", 0.6667, 0.8333, 0.4349], ["N", 0.5, 0.0, 0.4349], ["N", 0.6667, 0.3333, 0.4349], ["N", 0.8333, 0.6667, 0.4349], ["N", 0.8333, 0.1667, 0.4349], ["Ga", 0.0, 0.5, 0.3916], ["Ga", 0.1667, 0.8333, 0.3916], ["Ga", 0.0, 0.0, 0.3916], ["Ga", 0.1667, 0.3333, 0.3916], ["Ga", 0.3333, 0.6667, 0.3916], ["Ga", 0.3333, 0.1667, 0.3916], ["Ga", 0.5, 0.5, 0.3916], ["Ga", 0.6667, 0.8333, 0.3916], ["Ga", 0.5, 0.0, 0.3916], ["Ga", 0.6667, 0.3333, 0.3916], ["Ga", 0.8333, 0.6667, 0.3916], ["Ga", 0.8333, 0.1667, 0.3916], ["N", 0.1667, 0.6667, 0.3774], ["N", 0.3333, 1.0, 0.3774], ["N", 0.1667, 0.1667, 0.3774], ["N", 0.3333, 0.5, 0.3774], ["N", 0.5, 0.8333, 0.3774], ["N", 0.5, 0.3333, 0.3774], ["N", 0.6667, 0.6667, 0.3774], ["N", 0.8333, 1.0, 0.3774], ["N", 0.6667, 0.1667, 0.3774], ["N", 0.8333, 0.5, 0.3774], ["N", 0.0, 0.8333, 0.3774], ["N", 1.0, 0.3333, 0.3774], ["H", 0.3333, 1.0, 0.3548], ["H", 0.1667, 0.1667, 0.3548], ["H", 0.3333, 0.5, 0.3548], ["H", 0.5, 0.8333, 0.3548], ["H", 0.6667, 0.6667, 0.3548], ["H", 0.6667, 0.1667, 0.3548], ["H", 0.8333, 0.5, 0.3548], ["H", 0.0, 0.8333, 0.3548], ["H", 1.0, 0.3333, 0.3548], ["Ga", 0.9989, 0.4929, 0.998], ["Ga", 0.1691, 0.8316, 0.008], ["Ga", 0.9995, 0.9988, 0.9999], ["Ga", 0.1659, 0.3298, 0.9978], ["Ga", 0.3322, 0.6636, 0.999], ["Ga", 0.3372, 0.1667, 0.9967], ["Ga", 0.5007, 0.4952, 0.0003], ["Ga", 0.6589, 0.8291, 0.9999], ["Ga", 0.502, 0.9977, 0.0011], ["Ga", 0.6679, 0.3335, 0.9997], ["Ga", 0.8319, 0.6634, 0.0091], ["Ga", 0.8293, 0.1572, 0.0007], ["N", 0.1635, 0.6614, 0.0139], ["N", 0.3334, 0.0005, 0.0144], ["N", 0.1691, 0.1645, 0.013], ["N", 0.3323, 0.4969, 0.0134], ["N", 0.4946, 0.8284, 0.0153], ["N", 0.4993, 0.3288, 0.0144], ["N", 0.666, 0.6652, 0.015], ["N", 0.8306, 0.9907, 0.015], ["N", 0.6671, 0.1668, 0.0147], ["N", 0.8369, 0.4986, 0.0147], ["N", 0.0007, 0.8313, 0.0149], ["N", 0.9994, 0.3283, 0.0136], ["Ga", 0.1665, 0.6636, 0.0581], ["Ga", 0.3358, 0.0032, 0.0582], ["Ga", 0.1681, 0.1676, 0.0566], ["Ga", 0.3326, 0.499, 0.0569], ["Ga", 0.4991, 0.8326, 0.0579], ["Ga", 0.4996, 0.3323, 0.0573], ["Ga", 0.6641, 0.6667, 0.0587], ["Ga", 0.8327, 0.9989, 0.0577], ["Ga", 0.6673, 0.1669, 0.0576], ["Ga", 0.8338, 0.4971, 0.0585], ["Ga", 0.0005, 0.8353, 0.0595], ["Ga", 0.0004, 0.3321, 0.0569], ["N", 0.0, 0.5, 0.0717], ["N", 0.1667, 0.8333, 0.0717], ["N", 0.0, 0.0, 0.0717], ["N", 0.1667, 0.3333, 0.0717], ["N", 0.3333, 0.6667, 0.0717], ["N", 0.3333, 0.1667, 0.0717], ["N", 0.5, 0.5, 0.0717], ["N", 0.6667, 0.8333, 0.0717], ["N", 0.5, 0.0, 0.0717], ["N", 0.6667, 0.3333, 0.0717], ["N", 0.8333, 0.6667, 0.0717], ["N", 0.8333, 0.1667, 0.0717], ["Ga", 0.0, 0.5, 0.1151], ["Ga", 0.1667, 0.8333, 0.1151], ["Ga", 0.0, 0.0, 0.1151], ["Ga", 0.1667, 0.3333, 0.1151], ["Ga", 0.3333, 0.6667, 0.1151], ["Ga", 0.3333, 0.1667, 0.1151], ["Ga", 0.5, 0.5, 0.1151], ["Ga", 0.6667, 0.8333, 0.1151], ["Ga", 0.5, 0.0, 0.1151], ["Ga", 0.6667, 0.3333, 0.1151], ["Ga", 0.8333, 0.6667, 0.1151], ["Ga", 0.8333, 0.1667, 0.1151], ["N", 0.1667, 0.6667, 0.1293], ["N", 0.3333, 1.0, 0.1293], ["N", 0.1667, 0.1667, 0.1293], ["N", 0.3333, 0.5, 0.1293], ["N", 0.5, 0.8333, 0.1293], ["N", 0.5, 0.3333, 0.1293], ["N", 0.6667, 0.6667, 0.1293], ["N", 0.8333, 1.0, 0.1293], ["N", 0.6667, 0.1667, 0.1293], ["N", 0.8333, 0.5, 0.1293], ["N", 0.0, 0.8333, 0.1293], ["N", 1.0, 0.3333, 0.1293], ["Ga", 0.1667, 0.6667, 0.1727], ["Ga", 0.3333, 1.0, 0.1727], ["Ga", 0.1667, 0.1667, 0.1727], ["Ga", 0.3333, 0.5, 0.1727], ["Ga", 0.5, 0.8333, 0.1727], ["Ga", 0.5, 0.3333, 0.1727], ["Ga", 0.6667, 0.6667, 0.1727], ["Ga", 0.8333, 1.0, 0.1727], ["Ga", 0.6667, 0.1667, 0.1727], ["Ga", 0.8333, 0.5, 0.1727], ["Ga", 0.0, 0.8333, 0.1727], ["Ga", 1.0, 0.3333, 0.1727], ["N", 0.0, 0.5, 0.1869], ["N", 0.1667, 0.8333, 0.1869], ["N", 0.0, 0.0, 0.1869], ["N", 0.1667, 0.3333, 0.1869], ["N", 0.3333, 0.6667, 0.1869], ["N", 0.3333, 0.1667, 0.1869], ["N", 0.5, 0.5, 0.1869], ["N", 0.6667, 0.8333, 0.1869], ["N", 0.5, 0.0, 0.1869], ["N", 0.6667, 0.3333, 0.1869], ["N", 0.8333, 0.6667, 0.1869], ["N", 0.8333, 0.1667, 0.1869], ["Ga", 0.0, 0.5, 0.2302], ["Ga", 0.1667, 0.8333, 0.2302], ["Ga", 0.0, 0.0, 0.2302], ["Ga", 0.1667, 0.3333, 0.2302], ["Ga", 0.3333, 0.6667, 0.2302], ["Ga", 0.3333, 0.1667, 0.2302], ["Ga", 0.5, 0.5, 0.2302], ["Ga", 0.6667, 0.8333, 0.2302], ["Ga", 0.5, 0.0, 0.2302], ["Ga", 0.6667, 0.3333, 0.2302], ["Ga", 0.8333, 0.6667, 0.2302], ["Ga", 0.8333, 0.1667, 0.2302], ["N", 0.1667, 0.6667, 0.2444], ["N", 0.3333, 1.0, 0.2444], ["N", 0.1667, 0.1667, 0.2444], ["N", 0.3333, 0.5, 0.2444], ["N", 0.5, 0.8333, 0.2444], ["N", 0.5, 0.3333, 0.2444], ["N", 0.6667, 0.6667, 0.2444], ["N", 0.8333, 1.0, 0.2444], ["N", 0.6667, 0.1667, 0.2444], ["N", 0.8333, 0.5, 0.2444], ["N", 0.0, 0.8333, 0.2444], ["N", 1.0, 0.3333, 0.2444], ["H", 0.3333, 1.0, 0.267], ["H", 0.1667, 0.1667, 0.267], ["H", 0.3333, 0.5, 0.267], ["H", 0.5, 0.8333, 0.267], ["H", 0.6667, 0.6667, 0.267], ["H", 0.6667, 0.1667, 0.267], ["H", 0.8333, 0.5, 0.267], ["H", 0.0, 0.8333, 0.267], ["H", 1.0, 0.3333, 0.267], ["Lu", 0.7983, 0.9938, 0.8139], ["O", 0.8257, 0.6659, 0.6636], ["O", 0.3302, 0.6418, 0.9037], ["O", 0.1483, 0.8344, 0.6622], ["O", 0.0011, 0.4812, 0.9579], ["Lu", 0.6757, 0.1805, 0.7529], ["Lu", 0.0531, 0.161, 0.8695], ["O", 0.5228, 0.5062, 0.9606], ["O", 0.144, 0.3274, 0.8366], ["O", 0.3139, 0.4077, 0.7811], ["O", 0.1689, 0.5173, 0.7154], ["O", 0.1287, 0.9993, 0.7804], ["Lu", 0.9368, 0.2851, 0.9318], ["O", 0.815, 0.7083, 0.8457], ["O", 0.8345, 0.3481, 0.7205], ["Lu", 0.8139, 0.9383, 0.9349], ["Lu", 0.9147, 0.5217, 0.7521], ["O", 0.535, 0.7742, 0.7796], ["O", 0.6459, 0.8879, 0.9015], ["O", 0.9971, 0.0247, 0.8331], ["O", 0.8505, 0.1548, 0.8506], ["O", 0.8267, 0.8499, 0.7179], ["Lu", 0.4605, 0.3638, 0.8723], ["Lu", 0.1536, 0.3729, 0.7507], ["O", 0.7668, 0.1444, 0.7923], ["Lu", 0.1784, 0.1795, 0.689], ["O", 0.4954, 0.1955, 0.7294], ["Lu", 0.9548, 0.3079, 0.8126], ["O", 0.3142, 0.6567, 0.9585], ["O", 0.0494, 0.4692, 0.7774], ["O", 0.6699, 0.8287, 0.6596], ["Lu", 0.1641, 0.1365, 0.9324], ["Lu", 0.2904, 0.9735, 0.8716], ["Lu", 0.9966, 0.845, 0.6902], ["O", 0.319, 0.6679, 0.6629], ["Lu", 0.6898, 0.5286, 0.9295], ["O", 0.1718, 0.324, 0.9564], ["Lu", 0.4426, 0.5817, 0.8053], ["O", 0.9696, 0.1268, 0.9126], ["O", 0.6194, 0.8644, 0.84], ["Lu", 0.2092, 0.2005, 0.8057], ["O", 0.3289, 0.1643, 0.6626], ["Lu", 0.4647, 0.1204, 0.6854], ["O", 0.0027, 0.9781, 0.9599], ["O", 0.1407, 0.0134, 0.7205], ["Lu", 0.2503, 0.5053, 0.8662], ["O", 0.0212, 0.2, 0.7193], ["O", 0.6786, 0.5399, 0.7231], ["Lu", 0.4896, 0.3752, 0.7496], ["Lu", 0.299, 0.0062, 0.7544], ["Lu", 0.6492, 0.7244, 0.8735], ["O", 0.6403, 0.3088, 0.6643], ["Lu", 0.4483, 0.8676, 0.8102], ["O", 0.8376, 0.8748, 0.7816], ["Lu", 0.362, 0.4974, 0.9332], ["O", 0.0085, 0.0119, 0.6636], ["O", 0.0344, 0.1942, 0.7807], ["O", 0.5937, 0.3434, 0.9029], ["O", 0.9864, 0.5048, 0.6644], ["O", 0.8903, 0.5684, 0.9041], ["Lu", 0.9847, 0.0237, 0.7486], ["O", 0.2656, 0.3323, 0.896], ["Lu", 0.9768, 0.7751, 0.8841], ["Lu", 0.1786, 0.7002, 0.6902], ["Lu", 0.7964, 0.4807, 0.6882], ["O", 0.3009, 0.6511, 0.8282], ["Lu", 0.1231, 0.6126, 0.9215], ["O", 0.5414, 0.5523, 0.9032], ["Lu", 0.7003, 0.9978, 0.6836], ["O", 0.6074, 0.5567, 0.7855], ["O", 0.4979, 0.5117, 0.6629], ["O", 0.4656, 0.537, 0.8491], ["Lu", 0.6431, 0.039, 0.8734], ["O", 0.3403, 0.1795, 0.8434], ["O", 0.4944, 0.9957, 0.9614], ["O", 0.4912, 0.0348, 0.7785], ["O", 0.636, 0.9991, 0.7273], ["O", 0.1326, 0.0221, 0.8907], ["O", 0.8195, 0.1227, 0.9614], ["Lu", 0.3407, 0.5194, 0.6891], ["O", 0.7488, 0.2156, 0.9054], ["Lu", 0.4455, 0.8235, 0.7409], ["O", 0.8428, 0.177, 0.6617], ["Lu", 0.6808, 0.724, 0.7534], ["O", 0.8104, 0.7674, 0.9097], ["Lu", 0.8159, 0.3937, 0.8763], ["O", 0.1675, 0.8006, 0.9028], ["O", 0.6282, 0.8148, 0.9602], ["Lu", 0.4708, 0.8378, 0.9313], ["O", 0.9413, 0.6607, 0.788], ["O", 0.0487, 0.4333, 0.8929], ["O", 0.5315, 0.0, 0.6622], ["O", 0.5091, 0.6835, 0.7194], ["O", 0.4765, 0.0207, 0.8421], ["Lu", 0.9896, 0.8521, 0.8113], ["Lu", 0.6602, 0.6743, 0.687], ["O", 0.318, 0.3543, 0.721], ["Lu", 0.5493, 0.1769, 0.9337], ["O", 0.4618, 0.0022, 0.9016], ["Lu", 0.7542, 0.5262, 0.8133], ["O", 0.6833, 0.3594, 0.96], ["O", 0.348, 0.1625, 0.9557], ["O", 0.9854, 0.6597, 0.7148], ["O", 0.6392, 0.3628, 0.8444], ["O", 0.1282, 0.8178, 0.8405], ["O", 0.2719, 0.7942, 0.7777], ["O", 0.167, 0.3452, 0.6639], ["Lu", 0.1185, 0.6507, 0.8096], ["O", 0.3254, 0.8889, 0.716], ["Lu", 0.9878, 0.3359, 0.6891], ["Lu", 0.5148, 0.1934, 0.8138], ["O", 0.3858, 0.2105, 0.7818], ["O", 0.7087, 0.3696, 0.7782], ["O", 0.9317, 0.4742, 0.8341]]}, "structure_after_r2scan": {"lattice_angstrom": [[9.567, 5.524, 0.0], [-9.567, 5.524, 0.0], [0.0, 0.0, 45.123]], "sites_fractional": [["Ga", 0.9987, 0.5039, 0.6224], ["Ga", 0.1652, 0.8364, 0.6216], ["Ga", 0.9994, 0.0038, 0.6227], ["Ga", 0.1677, 0.3374, 0.6217], ["Ga", 0.3321, 0.6696, 0.6217], ["Ga", 0.333, 0.1667, 0.622], ["Ga", 0.4989, 0.5006, 0.6215], ["Ga", 0.667, 0.8328, 0.6186], ["Ga", 0.5069, 0.9982, 0.622], ["Ga", 0.6605, 0.3278, 0.6229], ["Ga", 0.8328, 0.6682, 0.6211], ["Ga", 0.835, 0.1707, 0.6204], ["N", 0.1644, 0.6687, 0.6075], ["N", 0.3375, 0.0007, 0.6085], ["N", 0.1673, 0.1696, 0.608], ["N", 0.3333, 0.5027, 0.6075], ["N", 0.499, 0.8316, 0.6066], ["N", 0.4983, 0.3336, 0.6078], ["N", 0.6665, 0.6649, 0.6066], ["N", 0.8347, 0.0034, 0.6069], ["N", 0.6675, 0.168, 0.607], ["N", 0.829, 0.4981, 0.6085], ["N", 0.9981, 0.8362, 0.6075], ["N", 0.0022, 0.3388, 0.6077], ["Ga", 0.1662, 0.6668, 0.5645], ["Ga", 0.3343, 0.0002, 0.5649], ["Ga", 0.1668, 0.1671, 0.5647], ["Ga", 0.3334, 0.5004, 0.5645], ["Ga", 0.4993, 0.8331, 0.5639], ["Ga", 0.5, 0.3334, 0.5646], ["Ga", 0.6666, 0.6658, 0.5639], ["Ga", 0.8344, 0.0009, 0.5641], ["Ga", 0.6666, 0.167, 0.5642], ["Ga", 0.8325, 0.4993, 0.5649], ["Ga", 0.9997, 0.834, 0.5645], ["Ga", 0.0007, 0.3346, 0.5644], ["N", 0.0, 0.5, 0.5501], ["N", 0.1667, 0.8333, 0.5501], ["N", 0.0, 0.0, 0.5501], ["N", 0.1667, 0.3333, 0.5501], ["N", 0.3333, 0.6667, 0.5501], ["N", 0.3333, 0.1667, 0.5501], ["N", 0.5, 0.5, 0.5501], ["N", 0.6667, 0.8333, 0.5501], ["N", 0.5, 0.0, 0.5501], ["N", 0.6667, 0.3333, 0.5501], ["N", 0.8333, 0.6667, 0.5501], ["N", 0.8333, 0.1667, 0.5501], ["Ga", 0.0, 0.5, 0.5067], ["Ga", 0.1667, 0.8333, 0.5067], ["Ga", 0.0, 0.0, 0.5067], ["Ga", 0.1667, 0.3333, 0.5067], ["Ga", 0.3333, 0.6667, 0.5067], ["Ga", 0.3333, 0.1667, 0.5067], ["Ga", 0.5, 0.5, 0.5067], ["Ga", 0.6667, 0.8333, 0.5067], ["Ga", 0.5, 0.0, 0.5067], ["Ga", 0.6667, 0.3333, 0.5067], ["Ga", 0.8333, 0.6667, 0.5067], ["Ga", 0.8333, 0.1667, 0.5067], ["N", 0.1667, 0.6667, 0.4925], ["N", 0.3333, 1.0, 0.4925], ["N", 0.1667, 0.1667, 0.4925], ["N", 0.3333, 0.5, 0.4925], ["N", 0.5, 0.8333, 0.4925], ["N", 0.5, 0.3333, 0.4925], ["N", 0.6667, 0.6667, 0.4925], ["N", 0.8333, 1.0, 0.4925], ["N", 0.6667, 0.1667, 0.4925], ["N", 0.8333, 0.5, 0.4925], ["N", 0.0, 0.8333, 0.4925], ["N", 1.0, 0.3333, 0.4925], ["Ga", 0.1667, 0.6667, 0.4491], ["Ga", 0.3333, 1.0, 0.4491], ["Ga", 0.1667, 0.1667, 0.4491], ["Ga", 0.3333, 0.5, 0.4491], ["Ga", 0.5, 0.8333, 0.4491], ["Ga", 0.5, 0.3333, 0.4491], ["Ga", 0.6667, 0.6667, 0.4491], ["Ga", 0.8333, 1.0, 0.4491], ["Ga", 0.6667, 0.1667, 0.4491], ["Ga", 0.8333, 0.5, 0.4491], ["Ga", 0.0, 0.8333, 0.4491], ["Ga", 1.0, 0.3333, 0.4491], ["N", 0.0, 0.5, 0.4349], ["N", 0.1667, 0.8333, 0.4349], ["N", 0.0, 0.0, 0.4349], ["N", 0.1667, 0.3333, 0.4349], ["N", 0.3333, 0.6667, 0.4349], ["N", 0.3333, 0.1667, 0.4349], ["N", 0.5, 0.5, 0.4349], ["N", 0.6667, 0.8333, 0.4349], ["N", 0.5, 0.0, 0.4349], ["N", 0.6667, 0.3333, 0.4349], ["N", 0.8333, 0.6667, 0.4349], ["N", 0.8333, 0.1667, 0.4349], ["Ga", 0.0, 0.5, 0.3916], ["Ga", 0.1667, 0.8333, 0.3916], ["Ga", 0.0, 0.0, 0.3916], ["Ga", 0.1667, 0.3333, 0.3916], ["Ga", 0.3333, 0.6667, 0.3916], ["Ga", 0.3333, 0.1667, 0.3916], ["Ga", 0.5, 0.5, 0.3916], ["Ga", 0.6667, 0.8333, 0.3916], ["Ga", 0.5, 0.0, 0.3916], ["Ga", 0.6667, 0.3333, 0.3916], ["Ga", 0.8333, 0.6667, 0.3916], ["Ga", 0.8333, 0.1667, 0.3916], ["N", 0.1667, 0.6667, 0.3774], ["N", 0.3333, 1.0, 0.3774], ["N", 0.1667, 0.1667, 0.3774], ["N", 0.3333, 0.5, 0.3774], ["N", 0.5, 0.8333, 0.3774], ["N", 0.5, 0.3333, 0.3774], ["N", 0.6667, 0.6667, 0.3774], ["N", 0.8333, 1.0, 0.3774], ["N", 0.6667, 0.1667, 0.3774], ["N", 0.8333, 0.5, 0.3774], ["N", 0.0, 0.8333, 0.3774], ["N", 1.0, 0.3333, 0.3774], ["H", 0.3333, 1.0, 0.3548], ["H", 0.1667, 0.1667, 0.3548], ["H", 0.3333, 0.5, 0.3548], ["H", 0.5, 0.8333, 0.3548], ["H", 0.6667, 0.6667, 0.3548], ["H", 0.6667, 0.1667, 0.3548], ["H", 0.8333, 0.5, 0.3548], ["H", 0.0, 0.8333, 0.3548], ["H", 1.0, 0.3333, 0.3548], ["Ga", 0.0001, 0.4955, 0.9977], ["Ga", 0.1703, 0.8337, 0.0075], ["Ga", 0.0004, 0.0008, 0.9994], ["Ga", 0.1666, 0.3317, 0.9973], ["Ga", 0.3333, 0.6659, 0.9987], ["Ga", 0.3375, 0.1683, 0.9965], ["Ga", 0.5011, 0.4967, 0.9997], ["Ga", 0.6599, 0.8314, 0.9995], ["Ga", 0.5028, 0.9999, 0.0007], ["Ga", 0.669, 0.3361, 0.9992], ["Ga", 0.8326, 0.6651, 0.0087], ["Ga", 0.8301, 0.1595, 0.0004], ["N", 0.1649, 0.6637, 0.0139], ["N", 0.3344, 0.0024, 0.0143], ["N", 0.1695, 0.1663, 0.0129], ["N", 0.333, 0.4987, 0.0133], ["N", 0.4958, 0.8309, 0.0152], ["N", 0.5003, 0.3308, 0.0142], ["N", 0.6664, 0.6668, 0.0148], ["N", 0.8318, 0.993, 0.0148], ["N", 0.668, 0.1689, 0.0146], ["N", 0.838, 0.5006, 0.0147], ["N", 0.0018, 0.8334, 0.0147], ["N", 0.0004, 0.3306, 0.0134], ["Ga", 0.1666, 0.6639, 0.0578], ["Ga", 0.336, 0.0034, 0.0579], ["Ga", 0.1682, 0.168, 0.0563], ["Ga", 0.3326, 0.4992, 0.0565], ["Ga", 0.4991, 0.8329, 0.0576], ["Ga", 0.4997, 0.3326, 0.0569], ["Ga", 0.6639, 0.6669, 0.0583], ["Ga", 0.8328, 0.9991, 0.0574], ["Ga", 0.6673, 0.1673, 0.0573], ["Ga", 0.8339, 0.4972, 0.0582], ["Ga", 0.0006, 0.8355, 0.0592], ["Ga", 0.0006, 0.3323, 0.0566], ["N", 0.0, 0.5, 0.0717], ["N", 0.1667, 0.8333, 0.0717], ["N", 0.0, 0.0, 0.0717], ["N", 0.1667, 0.3333, 0.0717], ["N", 0.3333, 0.6667, 0.0717], ["N", 0.3333, 0.1667, 0.0717], ["N", 0.5, 0.5, 0.0717], ["N", 0.6667, 0.8333, 0.0717], ["N", 0.5, 0.0, 0.0717], ["N", 0.6667, 0.3333, 0.0717], ["N", 0.8333, 0.6667, 0.0717], ["N", 0.8333, 0.1667, 0.0717], ["Ga", 0.0, 0.5, 0.1151], ["Ga", 0.1667, 0.8333, 0.1151], ["Ga", 0.0, 0.0, 0.1151], ["Ga", 0.1667, 0.3333, 0.1151], ["Ga", 0.3333, 0.6667, 0.1151], ["Ga", 0.3333, 0.1667, 0.1151], ["Ga", 0.5, 0.5, 0.1151], ["Ga", 0.6667, 0.8333, 0.1151], ["Ga", 0.5, 0.0, 0.1151], ["Ga", 0.6667, 0.3333, 0.1151], ["Ga", 0.8333, 0.6667, 0.1151], ["Ga", 0.8333, 0.1667, 0.1151], ["N", 0.1667, 0.6667, 0.1293], ["N", 0.3333, 1.0, 0.1293], ["N", 0.1667, 0.1667, 0.1293], ["N", 0.3333, 0.5, 0.1293], ["N", 0.5, 0.8333, 0.1293], ["N", 0.5, 0.3333, 0.1293], ["N", 0.6667, 0.6667, 0.1293], ["N", 0.8333, 1.0, 0.1293], ["N", 0.6667, 0.1667, 0.1293], ["N", 0.8333, 0.5, 0.1293], ["N", 0.0, 0.8333, 0.1293], ["N", 1.0, 0.3333, 0.1293], ["Ga", 0.1667, 0.6667, 0.1727], ["Ga", 0.3333, 1.0, 0.1727], ["Ga", 0.1667, 0.1667, 0.1727], ["Ga", 0.3333, 0.5, 0.1727], ["Ga", 0.5, 0.8333, 0.1727], ["Ga", 0.5, 0.3333, 0.1727], ["Ga", 0.6667, 0.6667, 0.1727], ["Ga", 0.8333, 1.0, 0.1727], ["Ga", 0.6667, 0.1667, 0.1727], ["Ga", 0.8333, 0.5, 0.1727], ["Ga", 0.0, 0.8333, 0.1727], ["Ga", 1.0, 0.3333, 0.1727], ["N", 0.0, 0.5, 0.1869], ["N", 0.1667, 0.8333, 0.1869], ["N", 0.0, 0.0, 0.1869], ["N", 0.1667, 0.3333, 0.1869], ["N", 0.3333, 0.6667, 0.1869], ["N", 0.3333, 0.1667, 0.1869], ["N", 0.5, 0.5, 0.1869], ["N", 0.6667, 0.8333, 0.1869], ["N", 0.5, 0.0, 0.1869], ["N", 0.6667, 0.3333, 0.1869], ["N", 0.8333, 0.6667, 0.1869], ["N", 0.8333, 0.1667, 0.1869], ["Ga", 0.0, 0.5, 0.2302], ["Ga", 0.1667, 0.8333, 0.2302], ["Ga", 0.0, 0.0, 0.2302], ["Ga", 0.1667, 0.3333, 0.2302], ["Ga", 0.3333, 0.6667, 0.2302], ["Ga", 0.3333, 0.1667, 0.2302], ["Ga", 0.5, 0.5, 0.2302], ["Ga", 0.6667, 0.8333, 0.2302], ["Ga", 0.5, 0.0, 0.2302], ["Ga", 0.6667, 0.3333, 0.2302], ["Ga", 0.8333, 0.6667, 0.2302], ["Ga", 0.8333, 0.1667, 0.2302], ["N", 0.1667, 0.6667, 0.2444], ["N", 0.3333, 1.0, 0.2444], ["N", 0.1667, 0.1667, 0.2444], ["N", 0.3333, 0.5, 0.2444], ["N", 0.5, 0.8333, 0.2444], ["N", 0.5, 0.3333, 0.2444], ["N", 0.6667, 0.6667, 0.2444], ["N", 0.8333, 1.0, 0.2444], ["N", 0.6667, 0.1667, 0.2444], ["N", 0.8333, 0.5, 0.2444], ["N", 0.0, 0.8333, 0.2444], ["N", 1.0, 0.3333, 0.2444], ["H", 0.3333, 1.0, 0.267], ["H", 0.1667, 0.1667, 0.267], ["H", 0.3333, 0.5, 0.267], ["H", 0.5, 0.8333, 0.267], ["H", 0.6667, 0.6667, 0.267], ["H", 0.6667, 0.1667, 0.267], ["H", 0.8333, 0.5, 0.267], ["H", 0.0, 0.8333, 0.267], ["H", 1.0, 0.3333, 0.267], ["Lu", 0.8026, 0.0076, 0.8134], ["O", 0.8259, 0.6664, 0.6631], ["O", 0.3309, 0.6506, 0.9032], ["O", 0.1459, 0.8336, 0.6618], ["O", 0.0051, 0.4886, 0.9576], ["Lu", 0.6783, 0.1903, 0.7524], ["Lu", 0.055, 0.1737, 0.8692], ["O", 0.5221, 0.5093, 0.9601], ["O", 0.1487, 0.3392, 0.8357], ["O", 0.3157, 0.4121, 0.7801], ["O", 0.1701, 0.521, 0.7146], ["O", 0.1288, 0.0064, 0.7801], ["Lu", 0.9372, 0.2908, 0.9316], ["O", 0.8164, 0.7188, 0.8455], ["O", 0.8375, 0.3547, 0.7204], ["Lu", 0.8157, 0.9434, 0.9343], ["Lu", 0.912, 0.5299, 0.752], ["O", 0.5353, 0.7799, 0.779], ["O", 0.6486, 0.8963, 0.901], ["O", 0.0, 0.0379, 0.8325], ["O", 0.8542, 0.1708, 0.8506], ["O", 0.824, 0.8603, 0.7166], ["Lu", 0.4611, 0.3716, 0.8716], ["Lu", 0.1537, 0.3787, 0.7504], ["O", 0.7705, 0.1589, 0.7922], ["Lu", 0.1845, 0.1836, 0.6892], ["O", 0.4978, 0.2011, 0.729], ["Lu", 0.9597, 0.321, 0.8122], ["O", 0.3187, 0.6615, 0.9582], ["O", 0.0517, 0.4803, 0.7765], ["O", 0.6759, 0.8301, 0.6588], ["Lu", 0.1656, 0.1417, 0.9316], ["Lu", 0.292, 0.9826, 0.8709], ["Lu", 0.9966, 0.8481, 0.6902], ["O", 0.3151, 0.6677, 0.6621], ["Lu", 0.6896, 0.5345, 0.9285], ["O", 0.173, 0.3278, 0.9561], ["Lu", 0.4409, 0.5861, 0.8045], ["O", 0.9709, 0.1336, 0.9124], ["O", 0.624, 0.8764, 0.8394], ["Lu", 0.2109, 0.2072, 0.8055], ["O", 0.3316, 0.1594, 0.6629], ["Lu", 0.4658, 0.1109, 0.6863], ["O", 0.0045, 0.9815, 0.9595], ["O", 0.1401, 0.0151, 0.7202], ["Lu", 0.2536, 0.5165, 0.8653], ["O", 0.0223, 0.2037, 0.7187], ["O", 0.6832, 0.5462, 0.7232], ["Lu", 0.4921, 0.3796, 0.7495], ["Lu", 0.2985, 0.0096, 0.7547], ["Lu", 0.6501, 0.7326, 0.8727], ["O", 0.6417, 0.3081, 0.6639], ["Lu", 0.4509, 0.8753, 0.8099], ["O", 0.8373, 0.8839, 0.7811], ["Lu", 0.3615, 0.5026, 0.9326], ["O", 0.0108, 0.0159, 0.6633], ["O", 0.034, 0.2015, 0.7803], ["O", 0.5897, 0.3488, 0.9029], ["O", 0.9857, 0.5068, 0.6639], ["O", 0.8925, 0.5749, 0.9036], ["Lu", 0.9863, 0.0299, 0.7483], ["O", 0.2658, 0.3383, 0.8955], ["Lu", 0.9782, 0.7834, 0.8839], ["Lu", 0.1792, 0.703, 0.6904], ["Lu", 0.7942, 0.4799, 0.688], ["O", 0.3021, 0.6604, 0.8275], ["Lu", 0.1237, 0.6195, 0.9206], ["O", 0.5412, 0.5608, 0.9028], ["Lu", 0.7195, 0.9995, 0.6847], ["O", 0.6078, 0.5634, 0.7853], ["O", 0.4975, 0.5149, 0.6622], ["O", 0.4672, 0.5466, 0.8485], ["Lu", 0.6448, 0.0474, 0.873], ["O", 0.342, 0.1877, 0.843], ["O", 0.4945, 0.001, 0.9611], ["O", 0.4952, 0.0408, 0.7778], ["O", 0.6383, 0.0116, 0.7261], ["O", 0.1316, 0.0283, 0.8898], ["O", 0.8218, 0.1278, 0.9612], ["Lu", 0.3423, 0.524, 0.6892], ["O", 0.7495, 0.224, 0.9053], ["Lu", 0.452, 0.8351, 0.7403], ["O", 0.8488, 0.1802, 0.6612], ["Lu", 0.6817, 0.73, 0.7534], ["O", 0.8103, 0.7721, 0.9094], ["Lu", 0.8242, 0.4012, 0.8755], ["O", 0.169, 0.808, 0.9022], ["O", 0.631, 0.8217, 0.9599], ["Lu", 0.4729, 0.8441, 0.9307], ["O", 0.9413, 0.671, 0.7877], ["O", 0.0496, 0.4394, 0.8921], ["O", 0.5445, 0.0013, 0.6622], ["O", 0.5117, 0.6924, 0.7185], ["O", 0.4789, 0.0291, 0.8416], ["Lu", 0.9901, 0.862, 0.8116], ["Lu", 0.6604, 0.6746, 0.6868], ["O", 0.3201, 0.3591, 0.7204], ["Lu", 0.5503, 0.183, 0.9331], ["O", 0.4632, 0.0084, 0.9012], ["Lu", 0.7556, 0.5355, 0.8135], ["O", 0.6864, 0.3659, 0.9597], ["O", 0.3479, 0.1662, 0.9557], ["O", 0.9867, 0.6646, 0.7141], ["O", 0.6428, 0.371, 0.8443], ["O", 0.1299, 0.8278, 0.84], ["O", 0.2734, 0.8047, 0.7768], ["O", 0.17, 0.3472, 0.6635], ["Lu", 0.1212, 0.6624, 0.8087], ["O", 0.3295, 0.8971, 0.7147], ["Lu", 0.9901, 0.3404, 0.689], ["Lu", 0.5192, 0.2018, 0.8134], ["O", 0.3866, 0.2143, 0.7815], ["O", 0.7057, 0.3778, 0.7778], ["O", 0.9353, 0.4865, 0.8331]]}, "definitions": "The barrier for holes is the channel's valence edge less the insulator's, and that for electrons is the insulator's conduction edge less the channel's. By our own rule, the glass's valence edge passes over one filled level for every 20 anions, which in oxides usually puts it 0.2 to 0.7 eV under the highest, and with nitrogen can put it further. Its conduction edge passes over up to as many empty levels that are spread over fewer than ten atoms.", "run_times": ["r²SCAN and HSE06 on the channel's crystal (4 atoms): 11 s on 16 vCPUs (Intel Xeon).", "melt, quench and vibrations of the glass with PET-MAD, 6 runs (100 atoms): 776 to 1,995 s each on 4 vCPUs (AMD EPYC, Intel Xeon).", "r²SCAN relaxation of the glass in the DFT code, 6 runs (100 atoms): 135 to 831 s each on 16 vCPUs (AMD EPYC).", "levels of the glass in the DFT code, once with HSE06 and twice with dielectric-dependent PBE0, 6 runs (100 atoms): 531 to 915 s each on 16 vCPUs (AMD EPYC, Intel Xeon).", "melt and quench of the insulator on the channel with PET-MAD, 10 runs (282 atoms): 927 to 1,490 s each on 16 vCPUs (AMD EPYC, Intel Xeon).", "r²SCAN relaxation of the stack in the DFT code, 10 runs (372 atoms): 522 to 784 s each on 16 vCPUs (AMD EPYC, Intel Xeon)."]}